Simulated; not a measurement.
{"step": "CC(O)CCO* → 2 CCO*", "face": "Mo(321)", "about": "Part of a network of reactions for the thermal atomic layer deposition of Mo on itself. The slab was cut from the crystal at rev-vdW-DF2's lattice (a = 3.149 Å), and is 8.2 Å thick, with its lowest 45% of atoms held. It has narrow (110) terraces, between close-packed steps. In rev-vdW-DF2's tests of this slab with Cl, CO and an adatom, a finer k-mesh than the energies' moved an energy of adsorption by up to 0.02 eV (0.9%), a wider cell (where the site was the same) by 0.010 eV (0.5%), and more held layers by 0.007 eV (0.4%), where the percentages are of those energies' mean size.", "method": "Plane-wave PAW DFT in our DFT code. rev-vdW-DF2 made the structures and vibrations, from starts that learned potentials proposed, and r²SCAN+rVV10, optB88-vdW and RPBE are single points on those structures. optB88-vdW is close kin to rev-vdW-DF2, so their agreement shows little, and RPBE has no dispersion, so it binds large fragments too weakly. A star marks what is adsorbed. Each fragment is alone in its cell on a clean face, where a film that grows is crowded and rough. Energies are electronic, with no zero-point energy unless they say so. The slab is Mo66, with its lowest 30 atoms held, in a cell of 1.11 nm² by 22.5 Å, with a dipole correction. Its k-mesh is 2×2 shifted for structures and 3×3 for energies, which are extrapolated from a Gaussian smearing of 0.2 eV. Each energy had a search for lower electronic states. rev-vdW-DF2's also tested for a magnet, and the other methods have spin only where it found one. Wavenumbers are with the slab held still, so by the reduced mass the stretch of a bond to one of its atoms is too low, by up to about half where that atom is much the lighter. Reactants and products are each at their lowest found, and apart, from runs that aren't among those timed here. Atoms count as bonded within 1.22 times the sum of their covalent radii plus 0.1 Å, and hollows of different stacking aren't told apart.", "search": "The learned potential PET-MAD began 18 scans and 40 guesses with the bonds half made, and refined the lowest, which it also tried at 24 other places. Another learned potential climbed from 32 copies of the lowest tops. DFT tried 3 of the lowest paths, and a lower one may exist. Moves between sites and conformers are taken to be faster than the step. One calculator jumped between all these structures, which is the likely cause of any warning on its trajectory's energy.", "known_errors": ["Against 15 barriers of small molecules on Ru, Rh, Ir and NiAl, derived from measurements (three are those of functionals that match molecular beams, one of them RPBE), the mean absolute error was 0.41 eV (46% of the mean size) in rev-vdW-DF2, 0.50 (55%) in r²SCAN+rVV10, 0.35 (39%) in optB88-vdW and 0.16 (18%) in RPBE. On average rev-vdW-DF2 put the 7 from the gas 0.56 eV (77%) too low, the 5 splittings on the surface 0.29 eV (31%) too low and the 3 recombinations 0.28 eV (22%) too high. In rev-vdW-DF2, 29 differences between them of over 0.2 eV (0.87 on average) were 58% off, and 86% had the right sign. So rev-vdW-DF2 missed our pass mark (0.2 eV and 25%, with differences under 50% off and 85% right in sign). RPBE met it. Trends between faces are barely tested. No measured case had a halogen, a precursor or a large ligand, or was on Mo or a silicide.", "No measured case had B, Si, P, a bare cluster or a C–C scission, and the error in an energy of formation grows with each atom.", "A random 162 steps were searched again on PET-MAD alone, about three times as hard and from another seed. In rev-vdW-DF2 its top was over 0.1 eV lower (about 14% of a typical barrier) in 24, and that much higher in 11. Only 10 of the lower ones were converged saddles that lead to the products, and those were at most 0.5 eV lower.", "As a test of the program alone, VASP made r²SCAN+rVV10 single points on the same structures for 1099 steps of smaller fragments without spin. Its barriers differed from our DFT code's by a mean 0.004 eV (0.6% of their mean size), and by at most 0.03."], "outcome": "The top is a saddle that was converged on DFT's forces, with a negative curvature along its mode. DFT relaxations from its two sides gave the structures before and after it. Those could stop at 0.05 eV/Å, so either may be a shelf and no true minimum.", "top_above_the_reactants_eV": {"rev-vdW-DF2": 1.06, "r²SCAN+rVV10": 1.15, "optB88-vdW": 1.05, "RPBE": 0.92, "range": "0.23 eV, 22% of their mean size (0.10 eV without RPBE)"}, "reaction_energy_eV": {"rev-vdW-DF2": -0.33, "r²SCAN+rVV10": -0.42, "optB88-vdW": -0.37, "RPBE": -0.49, "range": "0.16 eV, 40% of their mean size (0.09 eV without RPBE)", "signs": "agree"}, "rates": {"about": "By transition-state theory, at kT/h over the highest in free energy of the top and the two sides, with no tunnelling, diffusion or count of equivalent paths. Where two fragments meet, a constant is per site, and is to be multiplied by both coverages. The adsorbate's atoms vibrate harmonically on a rigid slab, with imaginary modes and those under 50 cm⁻¹ raised to that, which understates the entropy of what is loosely bound.", "°C": [200, 300, 400], "forward": {"rev-vdW-DF2_zero_point_change_to_the_top_eV": -0.08, "rev-vdW-DF2_prefactor_over_the_top_at_300_°C_per_s": "3.7e+13", "log10_rate_constant_per_s": {"rev-vdW-DF2": [3.0, 4.9, 6.3], "r²SCAN+rVV10": [2.1, 4.2, 5.7], "optB88-vdW": [3.1, 5.1, 6.4], "RPBE": [4.5, 6.2, 7.4], "range": [2.4, 2.0, 1.7], "range_without_RPBE": [1.0, 0.9, 0.7]}}, "backward": {"rev-vdW-DF2_zero_point_change_to_the_top_eV": 0.01, "rev-vdW-DF2_prefactor_over_the_top_at_300_°C_per_s": "5.6e+12", "log10_rate_constant_per_s": {"rev-vdW-DF2": [-2.2, 0.4, 2.2], "r²SCAN+rVV10": [-4.0, -1.1, 1.0], "optB88-vdW": [-2.5, 0.2, 2.0], "RPBE": [-2.5, 0.2, 2.1], "range": [1.8, 1.5, 1.2], "range_without_RPBE": [1.8, 1.5, 1.2]}}}, "in_rev-vdW-DF2": {"apart": {"CC(O)CCO*": "C to 4 Mo; C to 3 Mo (×2); O to 2 Mo (×2); C to 2 Mo", "CCO*": "C to 3 Mo (×2); O to 2 Mo"}, "along_the_path": {"before": {"eV_against_the_top_on_the_structures_mesh": -0.49, "parting_C2–C4_Å": 1.5, "bonded": "C to 3 Mo (×4); O to 1 Mo (×2)"}, "top": {"eV_against_the_top_on_the_structures_mesh": 0.0, "parting_C2–C4_Å": 1.94, "bonded": "C to 3 Mo (×4); O to 1 Mo (×2)"}, "after": {"eV_against_the_top_on_the_structures_mesh": -1.11, "parting_C2–C4_Å": 3.51, "bonded": "C to 3 Mo (×3); O to 2 Mo; C to 2 Mo; O to 1 Mo"}}, "at_the_top": {"bonds_to_the_slab_Å": {"C1–Mo(s)": [2.05, 2.2, 2.26], "C2–Mo(s)": [2.36, 2.49, 2.55], "O3–Mo(s)": [2.08], "C4–Mo(s)": [2.07, 2.21, 2.31], "C5–Mo(s)": [2.3, 2.34, 2.48], "O6–Mo(s)": [2.06]}, "own_bonds_Å": {"C1–C2": 1.37, "C2–O3": 1.3, "C4–C5": 1.37, "C5–O6": 1.31}, "bader_charge_e": -2.74, "bader_charges_e": {"C1": -0.72, "C2": 0.48, "O3": -1.07, "C4": -0.65, "C5": 0.27, "O6": -1.06}, "work_function_eV": {"clean": 4.45, "with_it": 4.81}, "d_band_centre_of_the_bonded_atoms_when_clean_eV": -0.2, "largest_move_of_a_slab_atom_Å": 0.15, "wavenumbers_cm-1": "388i 167 204 274 286 302 317 324 371 376 403 449 561 658 975 991 1432 1450", "structure_Å": "C1 0.00 0.00 0.36; C2 -1.30 0.11 0.79; O3 -2.12 -0.45 1.63; C4 -2.02 1.88 0.43; C5 -3.34 2.13 0.64; O6 -4.26 1.76 1.50; Mo(s) -1.19 -0.61 -1.46; Mo(s) -0.23 1.95 -0.61; Mo(s) 1.78 -0.01 -0.65; Mo(s) -3.18 -1.36 0.09; Mo(s) -3.18 1.29 -1.49; Mo(s) -2.29 3.80 -0.62; Mo(s) -5.23 0.63 0.08"}}, "run_times": ["a search for a fragment's poses with the learned potential PET-MAD (72 atoms): 731 s on 16 vCPUs (Intel Xeon).", "a search for a step's saddles with the learned potential PET-MAD (72 atoms): 340 s on 16 vCPUs (AMD EPYC).", "rev-vdW-DF2 search for a saddle and its ends in our DFT code, with the learned potential PET-MAD choosing the steps, 2 runs (72 atoms): 1,058 to 1,299 s each on 16 vCPUs (Intel Xeon).", "rev-vdW-DF2 relaxation of a slab in our DFT code (66 atoms): 29 s on 16 vCPUs (AMD EPYC).", "rev-vdW-DF2 single point on a slab in our DFT code, with a search for lower electronic states, 3 runs (66 to 72 atoms): 15 to 428 s each on 16 vCPUs (AMD EPYC, Intel Xeon).", "r²SCAN+rVV10 single point on a slab in our DFT code, with a search for lower electronic states, 2 runs (66 to 72 atoms): 109 to 414 s each on 16 vCPUs (AMD EPYC, Intel Xeon).", "optB88-vdW single point on a slab in our DFT code, with a search for lower electronic states, 2 runs (66 to 72 atoms): 31 to 117 s each on 16 vCPUs (AMD EPYC, Intel Xeon).", "RPBE single point on a slab in our DFT code, with a search for lower electronic states, 2 runs (66 to 72 atoms): 29 to 56 s each on 16 vCPUs (AMD EPYC).", "searches for saddles and their ends with a learned potential, and not DFT (72 atoms): 22 s on one shared H100.", "rev-vdW-DF2 force constants of an adsorbate by finite differences in our DFT code (72 atoms): 604 s on 16 vCPUs (AMD EPYC)."]}